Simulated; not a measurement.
{"formula": "C6H6ClN3O2", "space_group": "Pc", "property": "electric field gradients and quadrupole couplings", "method": {"name": "r²SCAN+rVV10", "program": "dft", "known_error": "In our tests on 74 crystals, 83 quadrupole couplings of various elements lay typically 10% from the measured ones, and within 25% four times in five, though small ones can be far off."}, "notes": ["The gradients are for atoms at rest. Vzz is the tensor's principal value of largest size. A coupling is the size of eQVzz/h, for the isotope's tabulated quadrupole moment Q (Stone, IAEA, INDC(NDS)-0833, 2021). A site's number counts its element's sites in the structure's order.", "Our tests had no ²H, and no ¹⁴N in a molecule. Where water or a CH₃, NH₃ or NH₄ group turns, a measured coupling is an average, and can be far smaller.", "The remaining notes are on the crystal's structure and ground state.", "In a crystal of molecules, the gap in r²SCAN+rVV10 was typically 35 to 45% narrower than by G₀W₀ in our tests."], "caution": "Some of these results are doubtful; see the notes after them.", "structure": {"cell": {"a": 3.722, "b": 9.926, "c": 9.722, "beta": 96.65}, "sites": [["C", "2a", 0, 0.0138, 0], ["C", "2a", 0.1499, 0.4195, 0.0787], ["C", "2a", 0.2744, 0.1814, 0.1472], ["C", "2a", 0.3188, 0.3265, 0.1706], ["C", "2a", 0.3839, 0.4107, 0.7124], ["C", "2a", 0.531, 0.3788, 0.2903], ["H", "2a", -0.0185, 0.3872, -0.014], ["H", "2a", 0.2569, 0.0351, 0.4893], ["H", "2a", 0.6874, 0.2007, 0.3717], ["H", "2a", 0.828, 0.0128, 0.9017], ["H", "2a", 0.8706, 0.3441, 0.4674], ["H", "2a", 0.8711, 0.0358, 0.5816], ["O", "2a", 0.0544, 0.154, 0.0324], ["O", "2a", 0.419, 0.0939, 0.2233], ["N", "2a", 0.1762, 0.4472, 0.5979], ["N", "2a", 0.5603, 0.486, 0.808], ["N", "2a", 0.7064, 0.3012, 0.3868], ["Cl", "2a", 0.425, 0.2379, 0.737]], "relaxed_in": "r²SCAN+rVV10", "starting_structure": "a measured one from the Crystallography Open Database"}, "values": {"sites": {"C1": {"Vzz_1e21_V_per_m2": 5.03, "asymmetry": 0.05}, "C2": {"Vzz_1e21_V_per_m2": 4.32, "asymmetry": 0.59}, "C3": {"Vzz_1e21_V_per_m2": -3.11, "asymmetry": 0.97}, "C4": {"Vzz_1e21_V_per_m2": -0.93, "asymmetry": 0.22}, "C5": {"Vzz_1e21_V_per_m2": -2.47, "asymmetry": 0.23}, "C6": {"Vzz_1e21_V_per_m2": 3.1, "asymmetry": 0.43}, "H1": {"Vzz_1e21_V_per_m2": 2.66, "asymmetry": 0.03, "isotope": "2H", "quadrupole_coupling_size_MHz": 0.184, "highest_NQR_line_MHz": 0.14}, "H2": {"Vzz_1e21_V_per_m2": 2.79, "asymmetry": 0.11, "isotope": "2H", "quadrupole_coupling_size_MHz": 0.193, "highest_NQR_line_MHz": 0.15}, "H3": {"Vzz_1e21_V_per_m2": 3.53, "asymmetry": 0.15, "isotope": "2H", "quadrupole_coupling_size_MHz": 0.244, "highest_NQR_line_MHz": 0.192}, "H4": {"Vzz_1e21_V_per_m2": 2.72, "asymmetry": 0.11, "isotope": "2H", "quadrupole_coupling_size_MHz": 0.188, "highest_NQR_line_MHz": 0.146}, "H5": {"Vzz_1e21_V_per_m2": 2.77, "asymmetry": 0.19, "isotope": "2H", "quadrupole_coupling_size_MHz": 0.191, "highest_NQR_line_MHz": 0.153}, "H6": {"Vzz_1e21_V_per_m2": 2.69, "asymmetry": 0.09, "isotope": "2H", "quadrupole_coupling_size_MHz": 0.186, "highest_NQR_line_MHz": 0.144}, "O1": {"Vzz_1e21_V_per_m2": 15.9, "asymmetry": 0.36, "isotope": "17O", "quadrupole_coupling_size_MHz": 9.87, "highest_NQR_line_MHz": 2.89}, "O2": {"Vzz_1e21_V_per_m2": -14.3, "asymmetry": 0.16, "isotope": "17O", "quadrupole_coupling_size_MHz": 8.86, "highest_NQR_line_MHz": 2.65}, "N1": {"Vzz_1e21_V_per_m2": -7.32, "asymmetry": 0.25, "isotope": "14N", "quadrupole_coupling_size_MHz": 3.62, "highest_NQR_line_MHz": 2.94}, "N2": {"Vzz_1e21_V_per_m2": -7.91, "asymmetry": 0.29, "isotope": "14N", "quadrupole_coupling_size_MHz": 3.91, "highest_NQR_line_MHz": 3.22}, "N3": {"Vzz_1e21_V_per_m2": -6.05, "asymmetry": 0.45, "isotope": "14N", "quadrupole_coupling_size_MHz": 2.99, "highest_NQR_line_MHz": 2.58}, "Cl": {"Vzz_1e21_V_per_m2": 34.4, "asymmetry": 0.23, "Vzz_axis": "towards a neighbouring C", "isotope": "35Cl", "quadrupole_coupling_size_MHz": 68.0, "highest_NQR_line_MHz": 34.3}}}, "ground_state": {"method": "r²SCAN+rVV10", "program": "dft", "energy_above_hull_meV_per_atom": 247, "magnetic_order": "none"}, "notes_on_the_results": {"notes": ["By Löwdin's projections, Cl's p orbital along the axis of Vzz holds 1.27 electrons, and the two across it 1.92 each on average. These counts move charge from anions to cations, so they compare only between sites with like neighbours, and to about 0.03 electron. In our tests such counts followed large changes of a gradient, but not always those of about 10%.", "Where the asymmetry is near 1, Vzz's sign and axis say little.", "The remaining notes are on the crystal's structure and ground state.", "Its volume ends 8% smaller than in the measured structure from which it began. The calculation leaves out thermal and zero-point expansion."]}, "run_times": {"this_property": ["r²SCAN+rVV10 single point with electric field gradients (36 atoms, 120 k-points): 18 s on 16 vCPUs (AMD EPYC).", "r²SCAN+rVV10 single point (36 atoms, 120 k-points): 26 s on 16 vCPUs (AMD EPYC).", "Together these used 12 vCPU-minutes."]}}